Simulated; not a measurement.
{"formula": "CaRh4P2", "space_group": "P4_2/mnm", "property": "Bader charges", "method": {"name": "r²SCAN, with Bader's analysis of the density", "program": "our DFT code", "known_error": "In our tests on over 100 crystals, our DFT code's and VASP's mean charges of an element differed by 0.01 e in the median, and by about 0.3 e at most, in perchlorates, where our DFT code's match a calculation with all the electrons."}, "notes": ["A Bader charge is not an oxidation state: in a salt it's usually smaller, and in an alloy it also counts how the atoms share the space.", "Our own script averages the atoms' charges, and gives any maximum of the density on a bond between two like atoms of a non-metal or metalloid to those atoms.", "Electrons between the atoms, as in an electride, count as an atom's unless the density has a maximum there."], "structure": {"cell": {"a": 7.595, "c": 3.64}, "sites": [["Ca", "2a", 0, 0, 0], ["Rh", "8i", 0.1746, 0.571, 0], ["P", "4f", 0.2661, 0.2661, 0]], "relaxed_in": "r²SCAN", "starting_structure": "a calculated one from the Alexandria database"}, "values": {"mean_charges_e": {"Ca": 1.4, "Rh": -0.2, "P": -0.29}, "mean_basin_volumes_Å3": {"Ca": 12.1, "Rh": 15.9, "P": 14.7}}, "ground_state": {"method": "r²SCAN", "program": "our DFT code", "energy_above_hull_meV_per_atom": 44, "magnetic_order": "none"}, "run_times": {"this_property": ["Our DFT code, r²SCAN single point with Bader charges (14 atoms, 448 k-points): 61 s on 4 vCPUs (Intel Xeon)."]}}